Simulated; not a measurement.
{"material": "amorphous As₄₂Se₃₅Te₂₃", "nominal_atomic_percent": {"As": 42.0, "Se": 35.0, "Te": 23.0}, "how_its_cells_were_made": "A learned potential (a NEP) cooled 6 melts of about 100 atoms (starting temperature 1200 K) at 0.7 K/ps, under 0.3 GPa, and another, PET-MAD, annealed them. VASP, in r²SCAN+rVV10 without spin, then relaxed each glass's atoms and volume at 0 K. The melts were cooled under a load, which was chosen to bring six trial glasses near their measured densities. So fast a quench leaves more disorder than a real glass has, and the composition may really crystallise or unmix.", "cells": 6, "density": {"method": "The volume that VASP's r²SCAN+rVV10 gave after the learned potential's quench.", "known_error": "It was about 4% under the measured density in 32 chalcogenide glasses and films.", "g_per_cm3": 4.83}, "thermal_conductivity": {"method": "Calculated by the harmonic theory of Allen and Feldman, in r²SCAN+rVV10 without spin, by our plane-wave PAW DFT code. That relaxed each cell's atoms again at its volume, to 0.003 eV/Å, and found its force constants by perturbation theory, at 300 eV and Γ. They were interpolated to 4×4×4 wavevectors, with the long-ranged forces of the Born charges. A mode's diffusivity sums its couplings to the others by the heat flux, and we gave that sum's delta function a Gaussian's standard deviation of 0.34 to 0.35 meV, which is four spacings of the lower half of the modes. The modes have Bose–Einstein statistics, and the structure is frozen at every temperature. Anharmonicity, the long free paths of sound waves, any electrons' heat and a film's interfaces are left out.", "known_error": "It usually reads low, and it failed its check on changes. For about 35 chalcogenide glasses and films at room temperature, it gave a median of about 0.75 of the measured value, and 0.6 to 1.15 for eight in ten. Most bulk selenides read about 0.7, as did Ge₂Sb₂Te₅, the best-measured film, while one laboratory's films and two Te-rich glasses mostly read high. It followed the changes among bulk Ge–Ga–Se glasses, but among like tellurides it did worse than assuming none. Other temperatures are unchecked, and many such glasses soften or crystallise below 600 K.", "numerical_tests": "In tests on about ten chalcogenide cells, another k-point moved the value at 300 K by up to 4%, and the recommended 500 eV by about 1% at most. Leaving out the Born charges' forces lowered it by 2 to 6%. VASP's force constants, with our own sum, gave 7% more in one cell. Twice the atoms moved GeSe₂'s by −1 ± 3%.", "cautions": ["Some of these results are doubtful; see the notes after them."], "at_300_k_w_per_m_k": 0.142, "its_standard_error_over_the_cells": 0.004, "by_cell_at_300_k_w_per_m_k": {"1": 0.14, "2": 0.151, "3": 0.124, "4": 0.14, "5": 0.146, "6": 0.148}, "thermal_diffusivity_at_300_k_mm2_per_s": 0.109, "by_temperature_w_per_m_k": {"100 K": 0.13, "150 K": 0.137, "200 K": 0.14, "250 K": 0.141, "300 K": 0.142, "400 K": 0.142, "500 K": 0.143, "600 K": 0.143}, "notes_on_the_results": {"cautions": ["In cell 6, some interpolated modes away from Γ are imaginary, and are left out.", "In cell 6, halving or doubling the Gaussian changes the value at 300 K by 14%.", "In cell 6, halving or doubling the Gaussian changes the value at 100 K by 15%."]}}, "minimum_thermal_conductivity": {"method": "Cahill and Pohl's formula, for comparison, with the speeds of sound from Voigt's averages of VASP's r²SCAN+rVV10 elastic constants. For those a learned potential proposed how the ions follow a strain.", "known_error": "It reads high. For about 35 chalcogenides, the value at 300 K was a median 1.3 times the measured one, and 1.1 to 2.1 for eight in ten. Such cells' Young's moduli average about 14% under the measured ones, so the speeds are probably a little low.", "longitudinal_and_transverse_speeds_km_per_s": [2.2, 1.19], "at_300_k_w_per_m_k": 0.26, "at_high_temperature_w_per_m_k": 0.26}, "thermodynamics": {"method": "Our harmonic sums over the same r²SCAN+rVV10 modes of our DFT code, at constant volume.", "known_error": "They weren't checked against measurements. They leave out anharmonicity, expansion, the glass transition and the configurational entropy.", "heat_capacity_j_per_g_k": {"100 K": 0.206, "150 K": 0.241, "200 K": 0.257, "250 K": 0.265, "300 K": 0.27, "400 K": 0.275, "500 K": 0.278, "600 K": 0.279}, "vibrational_entropy_at_300_k_j_per_k_and_mole_of_atoms": 43.7, "zero_point_energy_mev_per_atom": 24.0}, "vibrations": {"method": "Our sums over the same harmonic r²SCAN+rVV10 modes and Allen–Feldman diffusivities of our DFT code, with the cells pooled. A participation ratio is 1 where all atoms share a mode's energy equally.", "known_error": "They weren't checked against measurements. In four cells of various glasses, VASP's wavenumbers agreed within about 5 cm⁻¹ (root mean square). So small a cell describes the lowest band poorly, and overstates a localised mode's participation ratio.", "columns": ["per cent of the modes", "their mean diffusivity in mm²/s", "per cent of the conductivity at 300 K", "their mean participation ratio at Γ", "per cent of the infrared intensity at Γ, by the Born charges of every cell"], "by_wavenumber_per_cm": {"0 to 20": [3.0, 0.455, 13.1, 0.39, 0.3], "20 to 40": [10.2, 0.267, 26.1, 0.47, 2.1], "40 to 60": [12.5, 0.193, 23.1, 0.44, 4.3], "60 to 80": [11.8, 0.14, 15.7, 0.42, 5.1], "80 to 100": [10.4, 0.098, 9.6, 0.39, 6.3], "100 to 120": [7.5, 0.057, 4.0, 0.3, 3.8], "120 to 140": [4.7, 0.031, 1.4, 0.17, 3.9], "140 to 160": [1.9, 0.013, 0.2, 0.06, 5.4], "160 to 180": [2.9, 0.012, 0.3, 0.06, 7.4], "180 to 200": [6.3, 0.022, 1.2, 0.11, 15.1], "200 to 220": [8.3, 0.024, 1.8, 0.14, 19.4], "220 to 240": [9.1, 0.022, 1.8, 0.16, 14.4], "240 to 260": [7.6, 0.02, 1.3, 0.13, 8.0], "260 to 280": [3.7, 0.014, 0.4, 0.1, 4.2], "280 to 300": [0.2, 0.002, 0.0, 0.06, 0.2], "300 to 320": [0.1, 0.0, 0.0, 0.02, 0.1]}}, "dielectric_response": {"method": "Perturbation theory in r²SCAN+rVV10 by our DFT code, on one shifted k-point, with the ions' part from the harmonic modes at Γ. One soft mode can dominate that part in a cell, so these are medians over every cell.", "known_error": "These weren't checked against measurements, and defect levels in a quenched cell's gap can inflate them. In 99 chalcogenide cells the electronic constant was a median 6% above that of a method in VASP, and the static one 9%. In cells 1, 2, 3, 5 and 6, the program warned that the k-points may be too few for this response.", "electronic_dielectric_constant": 11.2, "static_dielectric_constant": 16.5, "mean_born_charges_e": {"As": 1.31, "Se": -1.3, "Te": -0.44}}, "run_times": ["r²SCAN+rVV10 relaxation, perturbation theory with a field and Allen–Feldman sums in our DFT code, 6 runs (100 atoms): 1,016 to 1,182 s each on 16 vCPUs (AMD EPYC)."]}